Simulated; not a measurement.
{"reaction": "GaMe(NH2)2 → GaMe(NH2) + NH2", "what": "Loss of NH2 from diamido(methyl)gallium as a radical, in the gas", "ligands": {"Me": "methyl", "NH2": "amido"}, "about": "Each species is calculated as one uncharged molecule in vacuum, in its lowest form found, whatever its form in a real solid, liquid or vapour. Molecules are chosen to fill series, and some have never been made.", "series": ["Loss of NH2 from MMe(NH2)2 as a radical, in the gas", "Loss of X from GaMeX2 as a radical, in the gas", "Loss of NH2 from Ga(NH2)2Z as a radical, in the gas", "Loss of NH2 from Ga(NH2)ₙMe₃₋ₙ as a radical, in the gas"], "method": {"program": "The DFT code, in Gaussian basis sets, with all electrons and scalar relativity (X2C).", "structures": "Shapes, conformers and spins were searched with the learned potential OrbMol-v2. The lowest few of each spin were then relaxed in PBE0-D3(BJ), which also gave the harmonic vibrations. That used x2c-TZVPPall on C and H, and the energies' basis on other atoms.", "energies": "Single points on those structures, each with a search for lower electronic states, in x2c-TZVPPall (quadruple zeta from K on) with added diffuse functions, and with no counterpoise correction. Open shells are unrestricted, and so is a singlet where that lowers it. Each species has the spin that is lowest in ωB97M-V, which is the main method. ωB97M(2) is a double hybrid.", "CCSD(T)": "On restricted Hartree–Fock orbitals, in x2c-TZVPPall, plus MP2's change on going to x2c-QZVPPall with added diffuse functions. Hf to Hg instead have cc-pwCVTZ-PP and cc-pwCVQZ-PP, with core potentials. The valence is correlated, with any shells just under it, and the rest is frozen. It isn't extrapolated to a complete basis.", "thermal_terms": "An ideal gas at 1 bar, of rigid rotors with PBE0-D3(BJ)'s unscaled harmonic vibrations. The entropy of modes under about 100 cm⁻¹ is damped by Grimme's formula. Only one conformer counts, so entropies and free energies of floppy molecules are rough. All the methods share these terms, and the spin–orbit shift.", "charges_and_bond_orders": "Intrinsic charges and spin populations come from the DFT code's own form of intrinsic atomic orbitals, and bond orders are Wiberg–Mayer indices in similar orbitals.", "spin_orbit_coupling": "Only degenerate radicals' first-order lowering is counted, from their PBE0 orbitals, or for a free atom from the DFT code's built-in PBE atom."}, "check_against_measurements": "This reaction counts as unchecked, as the check had too few cases like it. On 36 measured main-group bond enthalpies (nearly all to H, halogens or alkyls, and none of them to Ga or In), ωB97M-V is off by a mean of 10 kJ/mol (3.1%), and passes the marks that were set beforehand.", "check_of_the_search": "Of 139 random reactions that were searched again, with 2.5 times the effort and other random starts, 0 of 263 species and 2 of 32 saddles came out over 4 kJ/mol lower. The largest fall in a barrier was 41 kJ/mol (13%). The reaction enthalpies moved by a mean of 0.1 kJ/mol (0.04%). That leaves out 1 whose repeat hadn't ended.", "doubts": ["Some of these results are doubtful; see the notes after them."], "products_less_reactants": {"enthalpy_at_298_K_kJ_per_mol": {"ωB97M-V": 379.6, "PBE0-D3(BJ)": 367.2, "r²SCAN-D4": 357.5, "ωB97M(2)": 384.9, "CCSD(T)": 383.6}, "agreement": "The 5 values agree on its sign. They span 27 kJ/mol, or 7% of ωB97M-V's.", "its_parts_kJ_per_mol": {"ωB97M-V electronic energy": 394.6, "spin–orbit shift": 0.0, "PBE0-D3(BJ) zero-point energy": -18.1, "heating to 298 K": 3.1}, "PBE0-D3(BJ)_entropy_at_298_K_J_per_mol_K": 148, "ωB97M-V_Gibbs_energy_at_1_bar_kJ_per_mol": {"298 K": 335, "500 K": 304, "700 K": 273}, "D3(BJ)_dispersion's_part_of_PBE0's_value_kJ_per_mol": 3.9}, "the_broken_bond_in_PBE0-D3(BJ)": {"ligand": "NH2", "distances_Å": {"Ga–N": 1.812}, "bond_order": 0.98, "relaxed_force_constant_N_per_m": 342, "ligand's_intrinsic_charge_e": -0.35, "ligand's_Bader_charge_e": -0.58, "electronic_energy_to_part_the_unrelaxed_fragments_kJ_per_mol": 389, "their_relaxation_afterwards_kJ_per_mol": {"the rest": -2, "the ligand": -5}}, "ceilings_on_the_rate": {"method": "A rough ceiling, as no path was searched: the equilibrium constant, times the rate at which the two products would rejoin if every collision of hard spheres 5 Å across did so, and at most kT/h. A barrier to rejoining, a change of spin or the need to line up makes the real rate lower, perhaps by powers of ten. It's the forward rate alone, in the high-pressure limit, so a small molecule at a reactor's pressure can be far slower, and a surface far faster. The rates aren't checked against measurements, and an error of 10 kJ/mol changes one 8-fold at 300 °C. The methods share their entropies, whose error can be tenfold too, and isn't in the spread.", "200 °C": {"log10_of_the_rate_per_s": {"ωB97M-V": -24.0, "PBE0-D3(BJ)": -22.6, "r²SCAN-D4": -21.6, "ωB97M(2)": -24.6, "CCSD(T)": -24.4}, "spread_across_methods_in_powers_of_ten": 3.0, "in_ωB97M-V": {"set_by": "the products' parting", "ΔH_kJ_per_mol": 379, "log10_of_the_prefactor_of_exp(−ΔH/RT)_per_s": 17.8}}, "300 °C": {"log10_of_the_rate_per_s": {"ωB97M-V": -16.7, "PBE0-D3(BJ)": -15.6, "r²SCAN-D4": -14.7, "ωB97M(2)": -17.2, "CCSD(T)": -17.1}, "spread_across_methods_in_powers_of_ten": 2.5, "in_ωB97M-V": {"set_by": "the products' parting", "ΔH_kJ_per_mol": 378, "log10_of_the_prefactor_of_exp(−ΔH/RT)_per_s": 17.7}}, "400 °C": {"log10_of_the_rate_per_s": {"ωB97M-V": -11.6, "PBE0-D3(BJ)": -10.6, "r²SCAN-D4": -9.9, "ωB97M(2)": -12.0, "CCSD(T)": -11.9}, "spread_across_methods_in_powers_of_ten": 2.1, "in_ωB97M-V": {"set_by": "the products' parting", "ΔH_kJ_per_mol": 377, "log10_of_the_prefactor_of_exp(−ΔH/RT)_per_s": 17.6}}}, "species": [{"species": "GaMe(NH2)2", "name": "diamido(methyl)gallium", "formula": "CH7GaN2", "spin": "singlet", "starts_relaxed": {"by the learned potential": 32, "by DFT, until clearly higher": 1}, "in_PBE0-D3(BJ)": {"bonds_to_the_centre": [{"ligand": "Me", "count": 1, "distances_Å": {"Ga–C": 1.943}, "bond_order": 0.89, "relaxed_force_constant_N_per_m": 247, "ligand's_intrinsic_charge_e": -0.29}, {"ligand": "NH2", "count": 2, "distances_Å": {"Ga–N": 1.811}, "bond_order": 0.99, "relaxed_force_constant_N_per_m": 318, "ligand's_intrinsic_charge_e": -0.35}], "angles_degrees": {"C–Ga–N": [122], "N–Ga–N": [115]}, "centre's_charge_e": {"intrinsic": 1.0, "Bader": 1.56}, "dipole_moment_D": 0.26, "highest_filled_level_eV": -6.63, "orbital_gap_eV": 6.16, "zero_point_energy_kJ_per_mol": 225.3, "entropy_at_298_K_J_per_mol_K": 371, "strongest_harmonic_infrared_bands_[cm⁻¹,km/mol]": [[207, 61], [692, 44], [705, 102], [764, 93], [779, 62]], "atoms_Å": "Ga 0.000 0.000 0.000; C 0.129 -0.764 1.782; H 0.701 -1.691 1.775; H -0.864 -0.972 2.182; H 0.620 -0.063 2.459; N 0.928 -0.659 -1.409; H 0.925 -0.260 -2.331; H 1.596 -1.405 -1.330; N -1.086 1.401 -0.374; H -1.633 1.880 0.318; H -1.150 1.848 -1.271"}}, {"species": "GaMe(NH2)", "name": "amido(methyl)gallium", "formula": "CH5GaN", "spin": "doublet", "⟨S²⟩_in_ωB97M-V": 0.753, "starts_relaxed": {"by the learned potential": 24, "by DFT, until clearly higher": 3}, "in_PBE0-D3(BJ)": {"bonds_to_the_centre": [{"ligand": "Me", "count": 1, "distances_Å": {"Ga–C": 1.986}, "bond_order": 0.92, "relaxed_force_constant_N_per_m": 190, "ligand's_intrinsic_charge_e": -0.27}, {"ligand": "NH2", "count": 1, "distances_Å": {"Ga–N": 1.824}, "bond_order": 1.09, "relaxed_force_constant_N_per_m": 339, "ligand's_intrinsic_charge_e": -0.33}], "angles_degrees": {"C–Ga–N": [117]}, "centre's_charge_e": {"intrinsic": 0.6, "Bader": 0.93}, "centre's_intrinsic_spin_population": 0.78, "dipole_moment_D": 0.65, "highest_filled_level_eV": -5.31, "orbital_gap_eV": 3.15, "zero_point_energy_kJ_per_mol": 156.7, "entropy_at_298_K_J_per_mol_K": 325, "strongest_harmonic_infrared_bands_[cm⁻¹,km/mol]": [[150, 152], [673, 89], [744, 52], [1543, 19], [3710, 23]], "atoms_Å": "Ga 0.000 0.000 0.000; C 0.482 1.575 -1.109; H 0.827 2.379 -0.456; H 1.272 1.307 -1.811; H -0.387 1.909 -1.676; N 0.248 0.132 1.802; H 0.612 0.953 2.261; H 0.039 -0.598 2.461"}}, {"species": "NH2", "name": "aminyl radical", "formula": "H2N", "smiles": "[NH2]", "spin": "doublet", "⟨S²⟩_in_ωB97M-V": 0.753}], "notes_on_the_results": {"doubts": ["In PBE0-D3(BJ), GaMe(NH2)2 keeps 1 stray imaginary mode, of up to 85i cm⁻¹, which pushing the atoms that way didn't remove."]}, "run_times": ["search over shapes, conformers and spins, with the learned potential OrbMol-v2, 3 runs (3 to 11 atoms): 13 to 36 s each on 4 vCPUs (AMD EPYC, Intel Xeon).", "PBE0-D3(BJ) relaxations and vibrations, in the DFT code, 3 runs (3 to 11 atoms): 11 to 199 s each on 4 vCPUs (AMD EPYC).", "single points in four functionals, with PBE0's charges and bond orders, in the DFT code, 3 runs (3 to 11 atoms): 13 to 59 s each on 4 vCPUs (AMD EPYC).", "CCSD(T) in a triple-zeta basis, and MP2 in a quadruple-zeta one, in the DFT code (11 atoms): 24 s on 16 vCPUs (AMD EPYC).", "CCSD(T) in a triple-zeta basis, and MP2 in a quadruple-zeta one, in the DFT code (8 atoms): 47 s on 8 vCPUs (AMD EPYC).", "CCSD(T) in a triple-zeta basis, and MP2 in a quadruple-zeta one, in the DFT code (3 atoms): 6 s on 4 vCPUs (AMD EPYC).", "PBE0-D3(BJ) single points of the two unrelaxed fragments, in the DFT code (8 atoms): 6 s on 4 vCPUs (AMD EPYC)."]}